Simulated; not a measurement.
{"formula": "Cs2S2", "space_group": "Immm", "property": "relaxed structure and formation energy", "method": {"name": "r²SCAN+rVV10", "program": "dft", "known_error": "On compounds with a large volume per atom in our tests, it missed measured formation enthalpies by 0.06 eV per atom and volumes by 1.7% on average. Its competing phases and elements may have used one too. Put on one zero, their energies agreed within 0.13 meV per atom in nine of ten, but about one magnetic run in fifty ended in another state."}, "notes": ["The hull is built from a list of measured and predicted phases of these elements, in the same method. Most of those were relaxed by a learned potential and then loosely by DFT, which in a few left the potential's cell as it was.", "The formation energy is relative to bcc Cs and orthorhombic S₈.", "A real form can lie above another if it is made at high pressure or temperature. DFT can also misrank two forms, as r²SCAN puts rutile above anatase, and hcp Co above bcc.", "The gap in r²SCAN+rVV10 is typically 20 to 30% too narrow, by our tests."], "caution": "Some of these results are doubtful; see the notes after them.", "structure": {"cell": {"a": 5.091, "b": 7.387, "c": 8.821}, "sites": [["Cs", "4i", 0, 0, 0.2615], ["S", "4g", 0, 0.3571, 0]], "relaxed_in": "r²SCAN+rVV10", "before_relaxation": {"source": "a measured one from the Crystallography Open Database", "space_group": "Immm", "cell": {"a": 5.232, "b": 6.992, "c": 9.615}, "sites": [["Cs", "4i", 0, 0, 0.2813], ["S", "4g", 0, 0.3495, 0]]}}, "values": {"formation_energy_eV_per_atom": -1.148, "energy_above_hull_meV_per_atom": 12, "cohesive_energy_eV_per_atom": 3.08, "band_gap_eV": 1.91, "gap_is_direct": false, "least_direct_gap_eV": 2.15, "density_g_per_cm3": 3.3, "volume_Å3_per_atom": 41.47, "magnetic_order": "none", "dimensions_of_bonding": 3, "is_polar": false, "nearest_neighbours_Å": {"S–S": 2.11, "Cs–S": 3.47}, "neighbours": {"Cs": "6 S (4 at 3.47 and 2 at 3.50 Å)", "S": "1 S at 2.11 Å and 6 Cs (4 at 3.47 and 2 at 3.50 Å)"}, "lowest_mixture_of_other_formulas": [{"formula": "Cs2S3", "space_group": "Cmc2_1", "share_of_atoms": 0.625, "formation_energy_eV_per_atom": -1.021, "structure_is_from": "the Materials Project"}, {"formula": "Cs2S", "space_group": "Pnma", "share_of_atoms": 0.375, "formation_energy_eV_per_atom": -1.279, "structure_is_from": "the Materials Project"}], "energy_above_that_mixture_meV_per_atom": -30}, "measured": ["Measured at an unlisted temperature: a = 5.232 Å, b = 6.992 Å and c = 9.615 Å (Böttcher, Journal of the Less-Common Metals 63, 99, 1979; COD 1529661). The relaxed volume is 5.7% smaller. In the measured cell, the relaxed fractional coordinates put every atom within 0.19 Å of its measured place.", "Measured: density 3.83 g/cm³.", "Measured: volume 43.97 Å³/atom (diffraction)."], "notes_on_the_results": {"notes": ["DFT reaches this structure both by itself and after a learned potential has taken the relaxation's first steps. No distortion of lower symmetry was looked for, except any that an order of spins or orbitals brings, so the crystal may be unstable against one.", "Its volume ends 6% smaller and its cell's c ends 8% shorter than in the measured structure from which it began, which is beyond the usual error.", "The crystal lies 12 meV per atom above another structure of this formula, one built by analogy with a form of CsTe, in space group Pbam. That structure has a formation energy of −1.160 eV per atom and 33.8 Å³ per atom, and is listed with 8 atoms in its primitive cell. On its own mesh of k-points, that structure's gap is 2.1 eV in r²SCAN+rVV10.", "The relaxed crystal is itself among the listed phases, one from the Materials Project, and the Materials Project or the COD lists a sample in its space group.", "No moments survive from a start with parallel spins.", "The band gap is indirect, from Γ to a point near k = (0, 0.42, 0). The least direct gap lies at a point near k = (0, 0.33, 0). Here k is in the reciprocal axes of the conventional cell."]}, "run_times": {"relaxation_and_ground_state": ["r²SCAN+rVV10 single point, 2 runs (4 atoms, 72 k-points, spin-polarised): 7 to 8 s each on 4 vCPUs (AMD EPYC).", "r²SCAN+rVV10 relaxation, 4 runs (4 atoms): from 8 s (72 k-points, 7 steps) to 21 s (288 k-points, 2 steps) on 4 vCPUs, summing to 47 s.", "r²SCAN+rVV10 single point with band energies, 2 runs (4 atoms, 72 k-points): 4 s (bands at 12 k-points) and 5 s (bands at 77 k-points) on 4 vCPUs (AMD EPYC).", "Together these used 4.7 vCPU-minutes."]}}